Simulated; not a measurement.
{"formula": "NaGd(SO4)2", "space_group": "P2_1/m", "property": "Mössbauer parameters", "of": {"nucleus": "155Gd"}, "method": {"name": "r²SCAN", "program": "dft", "known_error": "In our tests its isomer shifts missed 17 measured ones by 0.02 mm/s on average, of a range of 0.7."}, "notes": ["The parameters are for atoms at rest. Velocities are for the γ ray of 86.5 keV. The coupling is eQVzz, for the ground level's tabulated quadrupole moment Q of +1270 mb (Stone, IAEA, INDC(NDS)-0833, 2021).", "The isomer shift is against a source in SmPd₃, from the density at the nucleus by a straight line that is fitted to the measured shifts of 17 sites. Thirteen of those sites are in closely related silicides, and none is in an oxide. In our tests on three metals, Vzz was 0.4 to 1.6 times the measured one.", "Spin–orbit coupling is left out, which can move the gradients at and beside Gd. In our tests it moved some heavy elements' by next to nothing, and Bi's in Bi₂Se₃ by over half.", "The gradients are those of the magnetic state, whose order, uneven filling of the orbitals or slight distortion can give a site a gradient or an asymmetry that the structure's symmetry forbids.", "The remaining notes are on the crystal's structure and ground state.", "The gap in r²SCAN is typically 20 to 30% too narrow, by our tests.", "r²SCAN can choose the wrong magnetic order, or give one to a crystal that really has none."], "caution": "The crystal's structure or ground state is in some doubt; see the notes after the results.", "values": {"sites": {"Gd": {"isomer_shift_mm_per_s": 0.62, "quadrupole_coupling_mm_per_s": 4.5, "Vzz_1e21_V_per_m2": 10.2, "asymmetry": 0.59, "Vzz_axis": "towards a neighbouring O"}}}, "structure": {"cell": {"a": 4.707, "b": 6.968, "c": 9.531, "beta": 97.14}, "sites": [["Na", "2e", 0.1418, 0.25, 0.343], ["Gd", "2e", 0.1536, 0.25, 0.8174], ["S", "2e", 0.6419, 0.25, 0.0725], ["S", "2e", 0.6677, 0.25, 0.5824], ["O", "2e", 0.3276, 0.25, 0.0696], ["O", "2e", 0.3645, 0.25, 0.6115], ["O", "2e", 0.6762, 0.25, 0.431], ["O", "2e", 0.6957, 0.25, 0.9204], ["O", "4f", 0.1814, 0.5814, 0.3458], ["O", "4f", 0.2286, 0.579, 0.8556]], "relaxed_in": "r²SCAN", "starting_structure": "a guess, made by putting other elements into another crystal's structure, and relaxing or resizing it with learned potentials"}, "ground_state": {"method": "r²SCAN", "program": "dft", "energy_above_hull_meV_per_atom": 0, "magnetic_order": "ferromagnetic", "kind_of_order_is_decided_in_this_method": false}, "notes_on_the_results": {"notes": ["No hyperfine field is given, since in our tests at Eu and Gd its contact part was 3 to 8 times the whole measured field.", "The remaining notes are on the crystal's structure and ground state.", "The magnetic order is undecided, since the lowest states are too close to rank with confidence."]}, "run_times": {"this_property": ["r²SCAN single point with electric field gradients (24 atoms, 126 k-points, spin-polarised): 61 s on 16 vCPUs (Intel Xeon)."]}}